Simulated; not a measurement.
{"formula": "BeGeAs2", "space_group": "I-42d", "property": "core-level shift in X-ray photoemission", "of": {"line": "Ge 3d", "reference": "germanium, in space group 227"}, "method": {"name": "r²SCAN without spin–orbit coupling, with a core electron taken out of one atom in a supercell of 64 atoms, and the valence electrons relaxed (ΔSCF). Our own script subtracts the reference crystal's result", "program": "VASP 6.6.1, with our DFT code and pydefect 0.10.1 for a charged supercell's images", "known_error": "In our tests on 31 lines of mostly covalent crystals with a gap and no oxygen or halogen, it missed the measured shifts by 0.3 eV on average, usually too high, and by about 0.9 in diamond, AlN and ZnS, while in ionic oxides most shifts were about 1 eV too high."}, "notes": ["The hole leaves the supercell charged. The screening part includes a correction of +0.17 eV for its periodic images, with the electrons' permittivity of 11.1 to 11.2 that our DFT code gives in r²SCAN.", "Counted from the valence band's top, as the known error's measurements of such crystals are too, a shift tells as much of that top as of the atom's charge. Counted from the Fermi level, as most spectra are, the line would lie higher by up to that top's real distance from the conduction band. The top is r²SCAN's, whose error differs between kinds of state, so a small shift between two crystals with unlike tops may be the functional's.", "The reference is counted from its valence band's top, so the shift is higher than it would be from its Fermi level, by up to its gap. The reference's hole is corrected for its periodic images, and that is subtracted with it.", "A positive shift is a higher binding energy than the reference's. The initial-state part is from the level's depth in the ground state, and the screening part is positive where the hole is screened less well than in the reference. Satellites, vibrations and surfaces are left out.", "The level's depth is from the crystal's own cell, and the screening part from two runs of the supercell with the same settings, with the hole and without. There the hole's atom is a species of its own, and the others may have softer PAW files.", "The reference was calculated at its measured structure."], "values": {"binding_energy_from_the_valence_band_top_eV": 29.77, "binding_energy_shift_eV": 0.41, "initial_state_part_eV": 0.29, "screening_part_eV": 0.11, "counted_from": "the valence band's top", "reference_counted_from": "the valence band's top"}, "structure": {"cell": {"a": 5.4, "c": 10.849}, "sites": [["Be", "4a", 0, 0, 0], ["Ge", "4b", 0, 0, 0.5], ["As", "8d", 0.2217, 0.25, 0.125]], "relaxed_in": "r²SCAN", "starting_structure": "a calculated one from the Materials Project"}, "ground_state": {"method": "r²SCAN", "program": "our DFT code", "energy_above_hull_meV_per_atom": 0, "magnetic_order": "none"}, "notes_on_the_results": {"notes": ["The remaining notes are on the crystal's structure and ground state.", "At its size, the gap in r²SCAN is typically 20 to 40% too narrow, by our tests, and can be under half the real one."]}, "run_times": {"this_property": ["Our DFT code, r²SCAN DFPT permittivity and Born charges with their ground state (8 atoms, 200 k-points, 11×11×11 k-mesh for the density and further k-points of its own for the field's response): 62 s on 16 vCPUs (AMD EPYC).", "pydefect, image-charge correction, 2 runs: 2 to 3 s each on 4 vCPUs (AMD EPYC).", "Our DFT code, r²SCAN DFPT permittivity and Born charges with their ground state (2 atoms, 9×9×9 k-mesh, further k-points of its own for the field's response): 6 s on 4 vCPUs (AMD EPYC).", "Its runs, timed or not, include those on its reference."]}}